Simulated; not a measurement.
{"formula": "Ca3TeO6", "space_group": "P2_1/c", "property": "lattice thermal conductivity", "of": {"temperature_K": 600}, "method": {"name": "the phonons' Boltzmann equation with three-phonon, four-phonon and isotope scattering, and wave-like tunnelling between branches, on forces from r²SCAN", "program": "The DFT code, phono3py 4.13 and FourPhonon 1.3, with our own scripts for the force constants", "known_error": "In our test of r²SCAN near 300 K on 7 crystals with such strongly damped phonons, it was typically a factor of 1.4 from the measured value, and mostly too low."}, "notes": ["The crystal is taken as perfectly ordered, and any mixing of its elements on one kind of site, as in a solid solution, would usually lower the conductivity, and greatly if their masses differ widely.", "The conductivity is a mean over directions, for the perfect lattice as it is at 0 K, whether or not that survives to this temperature.", "The force constants were fitted to the forces in 70 randomly displaced supercells, with Born charges found by perturbation theory with r²SCAN.", "The strongest bonds set the cubic forces' share, which says little of a loosely held atom.", "The carriers' medians are weighted by the heat that each mode carries, and that of the free path needn't be the product of the other two. These medians follow whichever modes still carry the heat, so more scattering can raise them.", "Branches are counted from the lowest at each wavevector.", "The phonons' mesh has 315 wavevectors, and a listed mode's share of the heat is that of all its equivalent wavevectors together. The modes nearest Γ also stand for the longer waves that the mesh misses, so their shares, and those of the lowest frequencies, depend on the mesh. The four-phonon rates are sampled at random, so the lifetime and share of a mode that is scattered mostly that way can be far off.", "Tunnelling between branches is in the conductivity, and is left out of the shares of the heat and of the medians.", "The grains' walls are taken to scatter every phonon. The values by axis within one grain have the bulk crystal's tunnelling.", "An element's sites are numbered in the order in which the structure lists them.", "Wavevectors q are in the reciprocal axes of the conventional cell.", "The values leave out spin–orbit coupling.", "The remaining notes are on the crystal's structure and ground state.", "The gap in r²SCAN is typically 20 to 30% too narrow, by our tests."], "caution": "Some of these results are doubtful; see the notes after them.", "values": {"conductivity_W_per_m_K": 1.9, "conductivity_by_axis_W_per_m_K": {"a": 1.8, "b": 2.0, "c": 1.9}, "principal_conductivities_W_per_m_K": [1.8, 1.9, 2.0], "isotopically_pure_conductivity_W_per_m_K": 1.9, "conductivity_in_100_nm_grains_W_per_m_K": 1.7, "conductivity_by_axis_within_one_100_nm_grain_W_per_m_K": {"a": 1.7, "b": 1.8, "c": 1.7}, "frequency_below_which_heat_is_carried_in_100_nm_grains_cm-1": {"50%": 73, "90%": 290}, "percent_of_heat_by_the_lowest_three_branches_in_100_nm_grains": 66, "lattice_thermal_diffusivity_mm2_per_s": 0.64, "isochoric_heat_capacity_MJ_per_m3_K": 2.97, "heat_carriers": {"median_free_path_nm": 10, "median_speed_km_per_s": 3.5, "median_lifetime_ps": 2.3, "percent_of_heat_capacity_that_carries_half_the_heat": 0.41}, "frequency_below_which_heat_is_carried_cm-1": {"50%": 63, "90%": 264}, "percent_of_heat_by_frequency_cm-1": {"0 to 50": 30, "50 to 100": 42, "100 to 150": 8, "150 to 200": 6, "200 to 250": 4, "250 to 300": 3, "300 to 350": 2, "350 to 400": 0, "400 to 450": 1, "over 450": 4}, "percent_of_heat_by_branch": {"1": 24, "2": 27, "3": 21, "4": 2, "5": 2, "6": 1, "7 to 60": 25}, "modes_that_carry_the_most_heat": [{"branch": 3, "at": "q = (0, 1/7, 0)", "equivalent_wavevectors": 2, "frequency_cm-1": 60, "speed_km_per_s": 7.0, "lifetime_ps": 4.7, "percent_of_heat": 4.0}, {"branch": 3, "at": "q = (1/9, 0, −1/5)", "equivalent_wavevectors": 2, "frequency_cm-1": 51, "speed_km_per_s": 6.6, "lifetime_ps": 5.5, "percent_of_heat": 3.4}, {"branch": 3, "at": "q = (0, 0, 1/5)", "equivalent_wavevectors": 2, "frequency_cm-1": 57, "speed_km_per_s": 6.6, "lifetime_ps": 4.9, "percent_of_heat": 3.2}, {"branch": 1, "at": "q = (0, 1/7, 0)", "equivalent_wavevectors": 2, "frequency_cm-1": 32, "speed_km_per_s": 3.8, "lifetime_ps": 13, "percent_of_heat": 3.2}, {"branch": 1, "at": "q = (1/9, 0, 0)", "equivalent_wavevectors": 2, "frequency_cm-1": 31, "speed_km_per_s": 3.7, "lifetime_ps": 12, "percent_of_heat": 2.6}, {"branch": 2, "at": "q = (1/9, 0, 0)", "equivalent_wavevectors": 2, "frequency_cm-1": 33, "speed_km_per_s": 4.0, "lifetime_ps": 10, "percent_of_heat": 2.5}, {"branch": 2, "at": "q = (0, 1/7, 1/5)", "equivalent_wavevectors": 4, "frequency_cm-1": 50, "speed_km_per_s": 3.9, "lifetime_ps": 5.8, "percent_of_heat": 2.5}, {"branch": 2, "at": "q = (1/9, 1/7, 0)", "equivalent_wavevectors": 4, "frequency_cm-1": 49, "speed_km_per_s": 4.0, "lifetime_ps": 5.4, "percent_of_heat": 2.4}], "heat_capacity_weighted_anharmonic_linewidth_percent_of_frequency": 6.7, "cubic_forces_at_classical_thermal_displacements_percent_of_harmonic": 20, "four_phonon_percent_of_heat_carrying_phonons_scattering": 24, "tunnelling_percent_of_conductivity": 38}, "structure": {"cell": {"a": 5.566, "b": 5.812, "c": 9.742, "beta": 124.55}, "sites": [["Ca", "2a", 0, 0, 0], ["Ca", "4e", 0.2288, 0.0549, 0.745], ["Te", "2d", 0.5, 0, 0.5], ["O", "4e", 0.1689, 0.1784, 0.4505], ["O", "4e", 0.26, 0.7258, 0.43], ["O", "4e", 0.3885, 0.0542, 0.2752]], "relaxed_in": "r²SCAN", "starting_structure": "a calculated one from the Materials Project"}, "ground_state": {"method": "r²SCAN", "program": "dft", "energy_above_hull_meV_per_atom": 0, "magnetic_order": "none"}, "notes_on_the_results": {"notes": ["The direction of the lowest principal value lies 8° from a.", "The conductivity would be 26% higher without four-phonon scattering, and unchanged in the relaxation-time approximation.", "Our own correction for the longest sound waves, which phono3py's mesh samples poorly, gives 12% of the conductivity.", "Tunnelling isn't calculated again for the mean values without four-phonon scattering, with one isotope of each element and in grains, but is held at 0.73 W/(m K).", "By the fitted force constants, the lowest optical mode at Γ is 99 cm⁻¹, moving the atoms mostly along a, with 46% of its kinetic energy on Te, 34% on O (18% on O1 and 11% on O2) and 20% on Ca (18% on Ca2); and the lowest mode of the waves that double the cell, at q = (1/2, 0, 0), is 63 cm⁻¹, with 57% of its kinetic energy on O (23% on O1 and 19% on O3) and 43% on Ca (25% on Ca2 and 17% on Ca1).", "At 600 K its phonons are strongly damped. Heat then also shifts their frequencies, which is left out, and can change the value by a third or more.", "A separate calculation of its harmonic spectrum, by frozen waves, found no imaginary mode at its own wavevectors."]}, "run_times": {"this_property": ["Drawing of randomly displaced supercells: 3 s on 4 vCPUs (Intel Xeon).", "r²SCAN single point, 74 runs: from 7 s (80 atoms, 4 k-points) to 29 s (100 atoms, 2×2×2 k-mesh) on 16 vCPUs (AMD EPYC), summing to 18 min.", "r²SCAN DFPT permittivity and Born charges with their ground state (20 atoms, 36 k-points, further k-points of its own for the field's response): 10 s on 16 vCPUs (AMD EPYC).", "phono3py and FourPhonon, phonon Boltzmann transport with three-phonon scattering and randomly sampled four-phonon processes, after a fit of force constants to given forces (20 atoms, 315 three-phonon q-points): 4.8 min on 16 vCPUs (AMD EPYC).", "Together these used 6.0 vCPU-hours."]}}